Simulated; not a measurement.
{"formula": "V4Cr2Ga", "space_group": "R-3m", "property": "magnetic ground state among collinear orders", "method": {"name": "r²SCAN", "program": "dft", "known_error": "On metals of V to Ni other than oxides and halides in our tests, it told rightly whether a magnet has a net moment or is an antiferromagnet in 82 of 96, made strong magnets' net moments 14% too large on average, and gave moments to 13 of 22 that have no magnetic order. Its competing phases and elements may have used any of our builds. Put on one zero, their energies agreed within 0.13 meV per atom in nine of ten, but about one magnetic run in fifty ended in another state."}, "notes": ["The moments are spins alone, and a site's is that within a sphere whose radius is about 0.4 of its atom's shortest bond.", "A label such as V1 counts that element's sites, in the structure's order.", "r²SCAN puts the magnetic metals Cr, Fe and Co too low in energy beside many of their compounds, so one that has been made can seem unstable, most of all where that element is among its competing phases.", "Plain r²SCAN's moments in the antiferromagnetic metals that we tested were about right where the measured ones are large, but 1 to 2 μB too high where those are about 2 μB or less. Plain r²SCAN also gives moments, small or large, to many metals that have no magnetic order."], "caution": "Some of these results are doubtful; see the notes after them.", "values": {"magnetic_order": "antiferromagnetic", "kind_of_order_is_decided_in_this_method": true, "net_moment_μB_per_formula_unit": 0.0, "site_moments_μB": {"V1": [1.17, -1.17], "V2": [1.16, -1.16], "Cr": [2.26, -2.26]}, "list_of_orders": [{"order": "the ground state's order (spins opposed in all of the Cr–V1 pairs at 2.52 Å, none of the V1–V2 pairs at 2.56 Å, all of the Cr–Cr pairs at 2.58 Å, all of the V1–V2 pairs at 2.59 Å and all of the Cr–V2 pairs at 2.63 Å)", "energy_meV_per_magnetic_atom": -93}, {"order": "spins opposed in all of the Cr–V1 pairs at 2.52 Å, all of the V1–V2 pairs at 2.56 Å, all of the Cr–Cr pairs at 2.58 Å, all of the V1–V2 pairs at 2.59 Å and all of the Cr–V2 pairs at 2.63 Å", "energy_meV_per_magnetic_atom": -83}, {"order": "spins opposed in none of the Cr–V1 pairs at 2.52 Å, all of the V1–V2 pairs at 2.56 Å, all of the Cr–Cr pairs at 2.58 Å, none of the V1–V2 pairs at 2.59 Å and all of the Cr–V2 pairs at 2.63 Å (0.7 to 1.1 μB on V)", "energy_meV_per_magnetic_atom": -79}, {"order": "spins opposed in none of the Cr–Cr pairs at 2.58 Å and all of the Cr–V2 pairs at 2.63 Å (0.4 μB on only half of the V and 0.7 μB on Cr)", "energy_meV_per_magnetic_atom": 0}]}, "structure": {"cell": {"a": 4.262, "c": 18.062}, "sites": [["V", "6c", 0, 0, 0.2844], ["V", "6c", 0, 0, 0.4262], ["Cr", "6c", 0, 0, 0.1449], ["Ga", "3a", 0, 0, 0]], "relaxed_in": "r²SCAN", "starting_structure": "a calculated one from the Alexandria database"}, "ground_state": {"method": "r²SCAN", "program": "dft", "energy_above_hull_meV_per_atom": 127}, "notes_on_the_results": {"notes": ["By their coarse meshes of k-points, the list's energies can be several meV off.", "Spins are opposed in all of the Cr–V1 pairs at 2.52 Å and in none of the V1–V2 pairs at 2.56 Å.", "This is the lowest state found from 61 collinear starts. The list's distances and energies, per V or Cr atom, are from rougher runs with fewer k-points, on one structure close to the final one. With the two compared states relaxed and with the full k-points, this state lies 31 meV per V or Cr atom below the state without moments. The list leaves out further states, from −40 up."]}}